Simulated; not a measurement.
{"formula": "Hf6FeIn2", "space_group": "P-62m", "property": "orbital make-up of the electronic states", "method": {"name": "r²SCAN, with Löwdin's projections of the states", "program": "our DFT code", "known_error": "In our tests on 61 crystals, our DFT code and VASP agreed within 0.05 eV on a centre and 1 point on a share nine times in ten, but another choice of orbitals often changes a share by 10 to 60% of itself, and typically moves a centre by 0.1 eV, or by 0.3 for an early metal's d and 0.7 for a metal's p."}, "notes": ["Our DFT code projects the states on free atoms' orbitals, made orthogonal by Löwdin's method, and our own script averages over energy, so counts and shares are approximate.", "A shell's centre is the mean energy of the middle 80% of its filled states, over all its element's atoms, and its marks are the means around their 10% and 90% points. Its count includes its share of the bonds, so a formally empty shell has one too.", "Energies are from the Fermi level, and states are counted down to −12 eV, or −17 for Hf 5d, In 5s and In 5p. A shell may have gaps between its marks, so its centre is a mean and needn't be a level. Weight in a distant band can pull a mark far out, and the centre too.", "Densities of states are of both spins, and are converged to about 5%, except beside narrow peaks and in dips. Those at the Fermi level are averaged over about 0.1 eV, so beside a steep edge they take in its tail.", "The rest of the states lies in shells that aren't named, such as most elements' outer s, or in no orbital, as between the atoms. Most metals' empty p shells aren't projected on, so their neighbours' counts and shares take in part of that weight.", "These states are calculated without spin–orbit coupling, which would split Hf 5d and In 5p.", "The remaining notes are on the crystal's structure and ground state.", "r²SCAN puts the magnetic metals Cr, Fe and Co too low in energy beside many of their compounds, so one that has been made can seem unstable, most of all where that element is among its competing phases.", "r²SCAN can give a metal moments that are too large, or that the real one lacks, and can choose the wrong order."], "values": {"filled_shells": {"Hf 5d": {"electrons_per_atom": 3.0, "centre_eV": -1.61, "lower_mark_eV": -4.1, "upper_mark_eV": -0.3}, "Fe 3d": {"electrons_per_atom": 6.8, "centre_eV": -2.05, "lower_mark_eV": -3.1, "upper_mark_eV": -0.8}, "In 5s": {"electrons_per_atom": 1.1, "centre_eV": -6.03, "lower_mark_eV": -7.9, "upper_mark_eV": -2.5}, "In 5p": {"electrons_per_atom": 2.5, "centre_eV": -2.39, "lower_mark_eV": -5.5, "upper_mark_eV": -0.7}}, "states_at_the_fermi_level_per_eV_per_atom": 0.85, "mean_states_per_eV_per_atom_in_ranges_from_the_fermi_level": {"−1.5 to 0 eV": 1.09, "−0.3 to 0 eV": 1.09, "0 to 0.3 eV": 0.73, "0 to 1.5 eV": 0.71}, "shares_at_the_fermi_level_percent": {"Hf 5d": 76, "Fe 3d": 7, "In 5p": 6, "the rest": 10}, "states_at_the_fermi_level_per_eV_per_atom_of_its_element": {"Hf 5d": 0.97, "Fe 3d": 0.55, "In 5s": 0.018, "In 5p": 0.22}}, "structure": {"cell": {"a": 8.038, "c": 3.354}, "sites": [["Hf", "3f", 0.3794, 0, 0], ["Hf", "3g", 0.7569, 0, 0.5], ["Fe", "1a", 0, 0, 0], ["In", "2d", "1/3", "2/3", 0.5]], "relaxed_in": "r²SCAN", "starting_structure": "a calculated one from the Alexandria database"}, "ground_state": {"method": "r²SCAN", "program": "our DFT code", "energy_above_hull_meV_per_atom": 16, "magnetic_order": "antiferromagnetic"}, "notes_on_the_results": {"notes": ["Within 1.5 eV of the Fermi level the density of states, per eV and atom and averaged over about 0.1 eV, is highest (1.57) at −1.15 eV. It stays above half of that from −1.83 to +0.03 eV, which reaches beyond those 1.5 eV. Within 1.5 eV of the Fermi level it is lowest (0.60) at +0.60 eV."]}, "run_times": {"this_property": ["Our DFT code, r²SCAN single point with density of states (18 atoms, 165 k-points, 800-point k-mesh for the density of states, spin-polarised): 4.6 min on 16 vCPUs (AMD EPYC)."]}}